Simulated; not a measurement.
{"formula": "TlHg2PuBr8", "space_group": "P-1", "property": "effective masses", "method": {"name": "r²SCAN+rVV10 without spin–orbit coupling or phonons, as the bare bands' conductivity masses, averaged over each edge's carriers at 300 K", "program": "The DFT code and BoltzTraP2 26.3.1"}, "notes": ["A carrier's mass is the harmonic mean over directions.", "The distance to the next band is the least at one k-point, among the states within 0.1 eV of the edge.", "A density-of-states mass is that of one band with both spins which would hold as many carriers.", "The moments are held in their order, which a real crystal may have lost at 300 K. Another order, even of nearly the same energy, can halve or double a heavy mass.", "Values are capped at 50 mₑ. A heavier mass is only rough, and the interpolation's noise can make it far too light.", "In reality an actinide's 5f bands are much changed by spin–orbit coupling and by correlation, which are left out, so the figures for any edge that is made of them are only a rough guide.", "Coordinates of k are in the reciprocal axes of the conventional cell.", "The remaining notes are on the crystal's structure and ground state.", "A partly filled 5f shell has several states in r²SCAN, and a calculation can end in one that is up to 0.1 eV per atom above the lowest, with another gap and another ranking of the magnetic orders.", "r²SCAN puts the filled 5f levels of plutonium too high and the empty ones too low, so the real gap may be much wider than r²SCAN's, as it was by 1.5 to 2 eV in our tests of three dioxides.", "The ground state's two gaps alone don't show whether spin–orbit coupling has inverted the bands.", "With spin–orbit coupling a gap in r²SCAN+rVV10 is usually too narrow, unless the bands are inverted, so it needn't be nearer the real one than the gap without.", "r²SCAN+rVV10 can choose the wrong magnetic order, or give one to a crystal that really has none."], "caution": "Some of these results are doubtful; see the notes after them.", "values": {"electron_mass_mₑ": 32, "electron_masses_by_direction_mₑ": {"at 12° from the normal to the ab plane": 14, "at 16° from a": "over 50", "at 24° from [110]": "over 50"}, "electron_mass_within_layers_mₑ": 31, "electron_density_of_states_mass_mₑ": 13, "effective_density_of_conduction_states_at_300_K_per_cm3": 1.2e+21, "conduction_bottom_at": "zone-boundary point k = (0, 0.5, 0)", "distance_to_the_next_conduction_band_of_its_spin_eV": 0.0, "distance_to_the_conduction_bottom_of_the_other_spin_eV": 0.06, "hole_mass_mₑ": "over 50", "hole_masses_by_direction_mₑ": {"at 4° from a": "over 50", "at 6° from the normal to the ab plane": "over 50", "at 14° from b": "over 50"}, "hole_mass_within_layers_mₑ": "over 50", "hole_density_of_states_mass_mₑ": 18, "effective_density_of_valence_states_at_300_K_per_cm3": 1.8e+21, "valence_top_at": "zone-boundary point k = (0.5, −0.5, 0.5)", "distance_to_the_next_valence_band_of_its_spin_eV": 0.17, "distance_to_the_valence_top_of_the_other_spin_eV": 1.2}, "structure": {"cell": {"a": 6.784, "b": 7.02, "c": 9.643, "alpha": 112.38, "beta": 91.73, "gamma": 104.1}, "sites": [["Tl", "1a", 0, 0, 0], ["Hg", "2i", 0.4783, 0.2323, 0.7987], ["Pu", "1b", 0, 0, 0.5], ["Br", "2i", 0.086, 0.7238, 0.2126], ["Br", "2i", 0.1519, 0.7977, 0.6675], ["Br", "2i", 0.4181, 0.2727, 0.5498], ["Br", "2i", 0.4885, 0.2759, 0.0698]], "relaxed_in": "r²SCAN+rVV10", "starting_structure": "a calculated one from the Alexandria database"}, "ground_state": {"method": "r²SCAN+rVV10", "program": "dft", "energy_above_hull_meV_per_atom": 72, "magnetic_order": "ferromagnetic", "kind_of_order_is_decided_in_this_method": false}, "notes_on_the_results": {"notes": ["The conduction band comes within 0.02 eV of its bottom at the zone-boundary point k = (0.5, −0.5, 0) too.", "Electrons, whose edge lies at the zone-boundary point k = (0, 0.5, 0): 14.0 mₑ at 12° from the normal to the ab plane, 91 at 16° from a and 97 at 24° from [110], with a harmonic mean of 32.4. Within the layers the mass runs from 18.4 mₑ at 8° from c to 91 at 10° from a, with a harmonic mean of 30.6, or 26.9 with the heavier counted as 50. Their band comes within 0.02 eV of that edge at the zone-boundary point k = (0.5, −0.5, 0), where the gap counts as direct. Their density-of-states mass, that of one band with both spins which would hold as many carriers as all their valleys do, is 13.3 mₑ. At the edge's own wavevector, the next band of its spin lies 0.06 eV higher. Among the states within 0.1 eV of the edge, that vertical distance falls to zero. The other spin's edge lies about 0.06 eV higher.", "The valence band comes within 0.02 eV of its top at the zone-boundary point k = (0.5, −0.5, 0) too.", "Holes, whose edge lies at the zone-boundary point k = (0.5, −0.5, 0.5): 270 mₑ at 4° from a, 1700 at 6° from the normal to the ab plane and 4500 at 14° from b, with a harmonic mean of 660. Within the layers the mass runs from 270 mₑ at 3° from a to 2000 along c, with a harmonic mean of 470. Their band comes within 0.02 eV of that edge at the zone-boundary point k = (0.5, −0.5, 0), where the gap counts as direct. Their density-of-states mass, that of one band with both spins which would hold as many carriers as all their valleys do, is 17.5 mₑ. At the edge's own wavevector, the next band of its spin lies 0.21 eV lower. Among the states within 0.1 eV of the edge, that vertical distance falls to about 0.17 eV. The other spin's edge lies about 1.20 eV lower.", "HSE06 puts the conduction bottom at Γ, so the electrons' masses may differ from these.", "HSE06 puts the valence top at zone-boundary point k = (0, 0, 0.5), so the holes' masses may differ from these.", "The gap of these bands, 1.07 eV, is well under HSE06's, 2.55, so their edges may be other states than the real ones, or have other shapes.", "The remaining notes are on the crystal's structure and ground state.", "The crystal's relaxation moved far from the starting structure.", "The ground state's moments on plutonium are the spins alone, without the orbital moments that spin–orbit coupling brings. The real moments on plutonium, and their order, may be quite different, or they may vanish.", "The magnetic order is undecided, since the lowest states are too close to rank with confidence."], "on_the_method": {"known_error": "We have no test on magnets or on bands as narrow as its electrons' and holes', whose masses depend strongly on the functional, and whose real carriers often hop as small polarons."}}, "run_times": {"this_property": ["r²SCAN+rVV10 single point with band energies, 5 runs (12 atoms, 112 k-points, spin-polarised): from 5.4 min (bands at 74 k-points) to 12 min (bands at 320 k-points) on 16 vCPUs (Intel Xeon), summing to 41 min.", "BoltzTraP2, band interpolation and Boltzmann transport (12 atoms, 7 bands, 415 irreducible k-points): 6 s on 4 vCPUs (Intel Xeon).", "Together these used 11 vCPU-hours."]}}